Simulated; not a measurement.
{"formula": "CdInCrO4", "space_group": "Imma", "property": "relaxed structure and formation energy", "method": {"name": "r²SCAN+U (U = 1 eV on Cr)", "program": "dft", "known_error": "On oxides and halides with a U in our tests, it missed measured formation enthalpies by 0.03 eV per atom and volumes by 1% on average. Its competing phases and elements may have used any of our builds. Put on one zero, their energies agreed within 0.13 meV per atom in nine of ten, but about one magnetic run in fifty ended in another state."}, "notes": ["A learned potential took the relaxation's first steps, and DFT finished it. No distortion of lower symmetry was looked for, except any that an order of spins or orbitals brings, so the crystal may be unstable against one.", "The hull is built from a list of measured and predicted phases of these elements, in the same method. Most of those were relaxed by a learned potential and then loosely by DFT, which in a few left the potential's cell as it was.", "The energies of the metals with a U, and of O₂, F₂ and Cl₂, each have a shift that is fitted to measured formation enthalpies.", "A label such as O1 counts that element's sites, in the structure's order.", "The formation energy is relative to hcp Cd, tetragonal In, Cr's fitted energy and O₂'s fitted energy.", "Our list of phases has no other structure of this formula, so none was compared.", "Its gap is called direct or indirect in the zone of the magnetic cell, which is twice as large as the crystal's primitive cell and folds its bands.", "In our tests on oxides, the gap in r²SCAN with a U missed measured ones by 0.5 eV on average, and was about as often too wide as too narrow.", "r²SCAN+U can choose the wrong magnetic order, or give one to a crystal that really has none."], "values": {"formation_energy_eV_per_atom": -1.92, "energy_above_hull_meV_per_atom": 30, "band_gap_eV": 1.72, "gap_is_direct": false, "least_direct_gap_eV": 1.76, "density_g_per_cm3": 6.44, "volume_Å3_per_atom": 12.64, "magnetic_order": "antiferromagnetic", "kind_of_order_is_decided_in_this_method": true, "net_moment_μB_per_formula_unit": 0.0, "dimensions_of_bonding": 3, "is_polar": false, "nearest_neighbours_Å": {"Cr–O": 2.01, "In–O": 2.15, "Cd–O": 2.16}, "neighbours": {"Cd": "4 O (2 at 2.16 and 2 at 2.20 Å) [CdO₄ tetrahedron, angles 100 to 116°]", "In": "6 O (4 at 2.15 and 2 at 2.19 Å) [InO₆ octahedron, angles 79 to 101°]", "Cr": "6 O (2 at 2.01 and 4 at 2.04 Å) [CrO₆ octahedron, angles 81 to 99°]", "O1": "2 Cr at 2.04 Å, 1 In at 2.19 Å and 1 Cd at 2.20 Å", "O2": "1 Cr at 2.01 Å, 2 In at 2.15 Å and 1 Cd at 2.16 Å"}, "shortest_distances_of_other_pairs_Å": {"Cr–Cr": 3.09, "In–Cr": 3.16, "In–In": 3.2, "Cd–In": 3.66, "Cd–Cr": 3.71, "Cd–Cd": 3.78}, "lowest_mixture_of_other_formulas": [{"formula": "CdCr2O4", "space_group": "Fd-3m", "share_of_atoms": 0.5, "formation_energy_eV_per_atom": -2.118, "structure_is_from": "the Materials Project"}, {"formula": "CdIn2O4", "space_group": "Fd-3m", "share_of_atoms": 0.5, "formation_energy_eV_per_atom": -1.782, "structure_is_from": "the Materials Project"}], "energy_above_that_mixture_meV_per_atom": 30}, "structure": {"cell": {"a": 6.17, "b": 6.395, "c": 8.973}, "sites": [["Cd", "4e", 0, 0.25, 0.6282], ["In", "4a", 0, 0, 0], ["Cr", "4c", 0.25, 0.25, 0.25], ["O", "8h", 0, 0.0422, 0.2424], ["O", "8i", 0.2308, 0.25, 0.0259]], "relaxed_in": "r²SCAN+U (U = 1 eV on Cr)", "before_relaxation": {"source": "a calculated one from the Alexandria database", "space_group": "Imma", "cell": {"a": 6.285, "b": 6.477, "c": 9.114}, "sites": [["Cd", "4e", 0, 0.25, 0.6271], ["In", "4a", 0, 0, 0], ["Cr", "4c", 0.25, 0.25, 0.25], ["O", "8h", 0, 0.0414, 0.2418], ["O", "8i", 0.2301, 0.25, 0.0257]]}}, "notes_on_the_results": {"notes": ["Through its 4 O, Cd shares corners with 6 In and 6 Cr. Through its 6 O, In shares edges with 2 In and 4 Cr, and corners with 6 Cd. Through its 6 O, Cr shares edges with 4 In and 2 Cr, and corners with 6 Cd.", "Occupations of the d shells' natural orbitals, out of 1 for each spin, with U = 1 eV on Cr: Cr, majority 0.98 × 3, 0.31, 0.30 and minority 0.23 × 2, 0.08 × 2, 0.07."]}, "run_times": {"relaxation_and_ground_state": ["The learned potential PET-OMat, first guess at the structure, which DFT may not use (14 atoms): 14 s on 4 vCPUs (AMD EPYC).", "r²SCAN+U single point, 12 runs: from 11 s (14 atoms, 45 k-points, light settings) to 44 s (28 atoms, 24 k-points, spin-polarised, light settings) on 4 vCPUs (Intel Xeon), summing to 5.0 min.", "r²SCAN+U single point, 3 runs (spin-polarised): from 13 s (28 atoms, 32 k-points, light settings) to 28 s (28 atoms, 108 k-points) on 16 vCPUs (Intel Xeon), summing to 59 s.", "r²SCAN+U relaxation (14 atoms, 48 k-points, spin-polarised, 6 steps): 14 s on 16 vCPUs (Intel Xeon).", "r²SCAN+U single point with band energies, 2 runs (28 atoms, 108 k-points, spin-polarised): 24 s (bands at 15 k-points) and 51 s (bands at 67 k-points) on 16 vCPUs (Intel Xeon).", "Together these used 61 vCPU-minutes."]}}